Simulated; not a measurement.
{"formula": "MnSO4", "space_group": "F-43m", "property": "magnetic ground state among collinear orders", "method": {"name": "r²SCAN+U (U = 1.7 eV on Mn)", "program": "dft", "known_error": "On oxides and halides with a U in our tests, it told rightly whether a magnet has a net moment or is an antiferromagnet in 158 of 184, missed measured ordered moments by 0.3 μB on average, and gave an order to 10 of 11 that really have none. Its competing phases and elements may have used any of our builds. Put on one zero, their energies agreed within 0.13 meV per atom in nine of ten, but about one magnetic run in fifty ended in another state."}, "notes": ["The moments are spins alone, and a site's is that within a sphere whose radius is about 0.4 of its atom's shortest bond.", "In our tests on oxides of divalent Mn or Ni, the gap in r²SCAN with a U was mostly too narrow, by up to 1.8 eV."], "caution": "Some of these results are doubtful; see the notes after them.", "values": {"magnetic_order": "antiferromagnetic", "kind_of_order_is_decided_in_this_method": true, "net_moment_μB_per_formula_unit": 0.0, "site_moments_μB": {"Mn": [4.1, -4.1]}, "list_of_orders": [{"order": "the ground state's order (spins opposed in 2/3 of the Mn–Mn pairs at 5.69 Å)", "energy_meV_per_magnetic_atom": -6.0}, {"order": "spins opposed in half of the Mn–Mn pairs at 5.69 Å", "energy_meV_per_magnetic_atom": -4.5}, {"order": "parallel spins", "energy_meV_per_magnetic_atom": 0}]}, "structure": {"cell": {"a": 8.04}, "sites": [["Mn", "4a", 0, 0, 0], ["S", "4c", 0.25, 0.25, 0.25], ["O", "16e", 0.1445, 0.1445, 0.1445]], "relaxed_in": "r²SCAN+U (U = 1.7 eV on Mn)", "starting_structure": "a calculated one from the Open Quantum Materials Database"}, "ground_state": {"method": "r²SCAN+U", "program": "dft", "energy_above_hull_meV_per_atom": 104}, "notes_on_the_results": {"notes": ["By their coarse meshes of k-points, the list's energies can be several meV off.", "The crystal lies 104 meV per atom above another structure of this formula, a measured one (COD 1538523) in space group Cmcm.", "Spins are opposed in 2/3 of the Mn–Mn pairs at 5.69 Å and in none at 8.04 Å. The spins form alternating (100) layers, 4.0 Å apart.", "This is the lowest state found from three collinear starts. The list's distances and energies, per Mn, are from rougher runs with fewer k-points, on the structure relaxed from parallel spins. With the full k-points, and relaxed only where that promised a gain, this state lies 5.9 meV per Mn below parallel spins. Relaxing this order promised next to no gain, so its structure is the one to which the parallel start relaxed."]}}